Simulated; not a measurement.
{"formula": "MgRh2Al", "space_group": "P4/mmm", "property": "optical response and colour of a metal", "method": {"name": "r²SCAN", "program": "dft", "known_error": "In our tests on 21 metals, its reflectance near 633 nm missed the measured one by 4 percentage points in the median, but by 19 to 28 in copper, TiN and AuAl₂, and in an earlier test by 38 in VN."}, "notes": ["The spectrum is that of independent particles, without local fields or spin–orbit coupling. The free electrons' damping isn't calculated, but taken as 0.1 eV. The transitions between bands are smeared by 0.1 eV, and their lifetimes, which would smooth peaks and dips, are left out.", "A reflectance is a flat surface's at normal incidence, and the colour is that of its mirror reflection in daylight. They and ε are means over polarisations. The film is free-standing and has that mean ε, and the sunlight is AM1.5G. The sphere is far smaller than the wavelength, and a value for a range is a mean over photon energy.", "The lowest plasmon is taken as the first energy at which ε₁ rises through zero with an ε₂ under 2, or under 5 if that zero is sharp. The strongest peak of energy loss can lie far higher. Over 8 eV ε₁ often grazes zero, so the plasmon can be many eV wide, and another zero could have counted. Its energy hasn't been tested against measurement."], "values": {"unscreened_plasma_energy_of_free_electrons_eV": 6.15, "least_unscreened_plasma_energy_over_polarisations_eV": 5.91, "polarisation_of_plasmon_and_onset": "none, as they are those of the mean ε", "lowest_plasmon_eV": 18.63, "interband_onset_eV": null, "reflectance_percent": {"450 nm": 50, "550 nm": 53, "633 nm": 55, "650 nm": 55}, "permittivity_at_633_nm": {"ε1": -3.8, "ε2": 16}, "interband_ε2": {"0.5 eV": 23, "0.75 eV": 19, "1 eV": 18, "1.25 eV": 16, "1.5 eV": 16, "2 eV": 15, "3 eV": 9.7, "5 eV": 4.4}, "plasmonic_quality_−ε1/ε2_at_633_nm": 0.24, "colour_CIELAB": {"L*": 78, "a*": 1, "b*": 2, "C*": 3}, "sunlight_absorbed_by_an_opaque_piece_percent": 39, "daylight_through_a_10_nm_film_percent": 31, "width_of_hyperbolic_range_eV": 0.0, "absorption_of_a_small_sphere_in_water_um2_per_um3": {"400 to 700 nm": 21, "700 to 1350 nm": 7.1}, "mean_interband_ε2_from_800_to_2500_nm": 18}, "structure": {"cell": {"a": 3.013, "c": 6.126}, "sites": [["Mg", "1a", 0, 0, 0], ["Rh", "2h", 0.5, 0.5, 0.2657], ["Al", "1b", 0, 0, 0.5]], "relaxed_in": "r²SCAN", "starting_structure": "a calculated one from the Open Quantum Materials Database"}, "ground_state": {"method": "r²SCAN", "program": "dft", "energy_above_hull_meV_per_atom": 0, "magnetic_order": "none"}, "notes_on_the_results": {"notes": ["The free electrons' plasma energy is 6.15 eV (6.3 across c and 5.9 along c). The mean ε₁ first rises through zero at 4.38 eV, but with an ε₂ of 4.7 that is too damped to count as a plasmon. With such a loss a zero counts only if its width is under a fifth of its energy, and this one's width is 2.65 eV. The lowest zero that is sharp, or has little loss, is the plasmon at 18.63 eV.", "Up to 8 eV, the mean ε₂ of the transitions between bands has a local peak of 7.3 at 5.6 eV. It is already over 1 at 0.3 eV, the lowest energy that is looked at, so no onset is given. A clear window, in which it stays under 1 just above the plasmon, is looked for only where the plasmon lies under 5 eV.", "At 633 nm, depending on the polarisation, it reflects 54% across c and 57% along c, a contrast of 3 points.", "Between 0.5 and 5 eV, a small sphere of it in water absorbs with its most prominent peak at 4.20 eV, where its cross-section for each volume is 67 μm² per μm³ and ε is −0.75 + 5.2i for the polarisation that absorbs most. The sphere's plasmon needs ε₁ near −3.5 and a small ε₂.", "From 5.73 eV to 6.65 eV, ε₁ is negative for one polarisation and positive for another, and that is the widest of several such stretches. But to count as hyperbolic it has to be larger in size than ε₂ in both, and no such range is 0.05 eV wide. Within that stretch it comes nearest at 6.10 eV, where ε is 0.40 + 5.0i across c and −0.42 + 5.2i along c."]}, "run_times": {"this_property": ["r²SCAN single point with independent-particle optics (4 atoms, 980 k-points, 28 empty bands, k·p interpolation between the k-points): 7.0 min on 4 vCPUs (AMD EPYC)."]}}